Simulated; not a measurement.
{"formula": "Ca3Cu2Ga3", "space_group": "Cmcm", "property": "orbital make-up of the electronic states", "method": {"name": "r²SCAN, with Löwdin's projections of the states", "program": "our DFT code", "known_error": "In our tests on 61 crystals, our DFT code and VASP agreed within 0.05 eV on a centre and 1 point on a share nine times in ten, but another choice of orbitals often changes a share by 10 to 60% of itself, and typically moves a centre by 0.1 eV, or by 0.3 for an early metal's d and 0.7 for a metal's p."}, "notes": ["Our DFT code projects the states on free atoms' orbitals, made orthogonal by Löwdin's method, and our own script averages over energy, so counts and shares are approximate.", "A shell's centre is the mean energy of the middle 80% of its filled states, over all its element's atoms, and its marks are the means around their 10% and 90% points. Its count includes its share of the bonds, so a formally empty shell has one too.", "Energies are from the Fermi level, and states are counted down to −12 eV, or −17 for Ga 4s and Ga 4p. A shell may have gaps between its marks, so its centre is a mean and needn't be a level. Weight in a distant band can pull a mark far out, and the centre too.", "Densities of states are of both spins, and are converged to about 5%, except beside narrow peaks and in dips. Those at the Fermi level are averaged over about 0.1 eV, so beside a steep edge they take in its tail.", "The rest of the states lies in shells that aren't named, such as most elements' outer s, or in no orbital, as between the atoms. Most metals' empty p shells aren't projected on, so their neighbours' counts and shares take in part of that weight.", "The empty d shell of Ca is projected on for the shares, and not for the counts.", "The d shell of Ca is wide enough to take in part of the neighbours' states, so its weight at the Fermi level can be too high."], "values": {"filled_shells": {"Cu 3d": {"electrons_per_atom": 9.7, "centre_eV": -3.17, "lower_mark_eV": -3.6, "upper_mark_eV": -2.6}, "Ga 4s": {"electrons_per_atom": 1.5, "centre_eV": -6.13, "lower_mark_eV": -8.0, "upper_mark_eV": -2.0}, "Ga 4p": {"electrons_per_atom": 2.9, "centre_eV": -1.93, "lower_mark_eV": -4.8, "upper_mark_eV": -0.3}}, "states_at_the_fermi_level_per_eV_per_atom": 0.56, "mean_states_per_eV_per_atom_in_ranges_from_the_fermi_level": {"−1.5 to 0 eV": 0.5, "−0.3 to 0 eV": 0.5, "0 to 0.3 eV": 0.56, "0 to 1.5 eV": 0.42}, "shares_at_the_fermi_level_percent": {"Ga 4p": 52, "Ca 3d": 32, "Cu 3d": 5, "Ga 4s": 2, "the rest": 9}, "states_at_the_fermi_level_per_eV_per_atom_of_its_element": {"Ca 3d": 0.48, "Cu 3d": 0.12, "Ga 4s": 0.034, "Ga 4p": 0.78}}, "structure": {"cell": {"a": 4.442, "b": 10.259, "c": 14.729}, "sites": [["Ca", "4c", 0, 0.112, 0.25], ["Ca", "8f", 0, 0.4082, 0.1081], ["Cu", "8f", 0, 0.2955, 0.597], ["Ga", "4c", 0, 0.8093, 0.25], ["Ga", "8f", 0, 0.1225, 0.0379]], "relaxed_in": "r²SCAN", "starting_structure": "a calculated one from the Alexandria database"}, "ground_state": {"method": "r²SCAN", "program": "our DFT code", "energy_above_hull_meV_per_atom": 20, "magnetic_order": "none"}, "notes_on_the_results": {"notes": ["Within 1.5 eV of the Fermi level the density of states, per eV and atom and averaged over about 0.1 eV, is highest (0.66) at −0.65 eV. It stays above half of that from −2.03 to +0.78 eV, which reaches beyond those 1.5 eV. Within 1.5 eV of the Fermi level it is lowest (0.26) at +1.30 eV."]}, "run_times": {"this_property": ["Our DFT code, r²SCAN single point with density of states, 2 runs (16 atoms, 243 k-points, 1,280-point k-mesh for the density of states): 71 to 72 s each on 16 vCPUs (AMD EPYC).", "Of these, the runs added for the analysis of the shells (methods run: r²SCAN) used 19 vCPU-minutes.", "Of these, the runs added for the analysis of the Fermi level (methods run: r²SCAN) used 19 vCPU-minutes.", "A calculation may also rest on runs that weren't added for it."]}}